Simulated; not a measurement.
{"formula": "Sc6Bi2As", "space_group": "P-62m", "property": "magnetic moments under pressure", "method": {"name": "r²SCAN, from cells of slightly less and more volume with the shape and atoms relaxed, at 0 K", "program": "dft", "known_error": "In our tests of r²SCAN on three strongly magnetic metals, the net moment's fall with pressure was within 12% of the measured one in two of them, but three times too small in YFe₂, and in 29 crystals whose d ln m/d ln V was 1 or more, another meta-GGA found no magnetic order in half, and typically differed by a factor of two in the rest."}, "notes": ["The values leave out spin–orbit coupling."], "caution": "The crystal's structure or ground state is in some doubt; see the notes after the results.", "values": {"log_moment_slope_with_log_volume": 1.42, "hydrostatic_bulk_modulus_GPa": 77.2}, "structure": {"cell": {"a": 7.714, "c": 4}, "sites": [["Sc", "3f", 0.2425, 0, 0], ["Sc", "3g", 0.6107, 0, 0.5], ["Bi", "2c", "1/3", "2/3", 0], ["As", "1b", 0, 0, 0.5]], "relaxed_in": "r²SCAN", "starting_structure": "a calculated one from the Alexandria database"}, "ground_state": {"method": "r²SCAN", "program": "dft", "energy_above_hull_meV_per_atom": 20, "magnetic_order": "antiferromagnetic"}, "notes_on_the_results": {"notes": ["With 2% less and more volume (steps of 0.02 in ln V), and the shape and atoms relaxed, in the same magnetic order, the pressure changes by +1.61 and −1.48 GPa, which is a bulk modulus of 77.2 GPa. Each 1% of volume changes a by 0.31% and c by 0.38%.", "The integral of the spin density's size, which is 0.24 μB per atom, changes by −2.77% when squeezed and by +2.92% when stretched, so d ln m/d ln V is 1.42.", "The remaining notes are on the crystal's structure and ground state.", "DFT often gives a metal weak moments that the real one lacks, so this one's may not be real."]}, "run_times": {"this_property": ["r²SCAN relaxation in a fixed cell, 6 runs (18 atoms, 240 k-points, spin-polarised): from 83 s (1 step) to 10 min (3 steps) on 16 vCPUs (AMD EPYC), summing to 21 min."]}}